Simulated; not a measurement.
{"formula": "Sc4Bi2SbAs", "space_group": "P2/m", "property": "optical response and colour of a metal", "method": {"name": "r²SCAN+rVV10", "program": "dft", "known_error": "In our tests on 21 metals, its reflectance near 633 nm missed the measured one by 4 percentage points in the median, but by 19 to 28 in copper, TiN and AuAl₂, and in an earlier test by 38 in VN."}, "notes": ["The spectrum is that of independent particles, without local fields or spin–orbit coupling. The free electrons' damping isn't calculated, but taken as 0.1 eV. The transitions between bands are smeared by 0.1 eV, and their lifetimes, which would smooth peaks and dips, are left out.", "A reflectance is a flat surface's at normal incidence, and the colour is that of its mirror reflection in daylight. They and ε are means over polarisations. The film is free-standing and has that mean ε, and the sunlight is AM1.5G. The sphere is far smaller than the wavelength, and a value for a range is a mean over photon energy. The dip is the lowest clear local minimum from 390 to 750 nm, and its place is only rough.", "The lowest plasmon is taken as the first energy at which ε₁ rises through zero with an ε₂ under 2, or under 5 if that zero is sharp. The strongest peak of energy loss can lie far higher. Over 8 eV ε₁ often grazes zero, so the plasmon can be many eV wide, and another zero could have counted. Its energy hasn't been tested against measurement."], "structure": {"cell": {"a": 7.12, "b": 4.097, "c": 7.163, "beta": 109.25}, "sites": [["Sc", "2m", 0.2559, 0, 0.7356], ["Sc", "2n", 0.2664, 0.5, 0.2704], ["Bi", "1a", 0, 0, 0], ["Bi", "1e", 0.5, 0.5, 0], ["Sb", "1f", 0, 0.5, 0.5], ["As", "1g", 0.5, 0, 0.5]], "relaxed_in": "r²SCAN+rVV10", "starting_structure": "a calculated one from the Alexandria database"}, "values": {"unscreened_plasma_energy_of_free_electrons_eV": 2.54, "least_unscreened_plasma_energy_over_polarisations_eV": 2.4, "polarisation_of_plasmon_and_onset": "in the direction in which the crystal conducts best", "lowest_plasmon_eV": 15.81, "interband_onset_eV": null, "reflectance_percent": {"450 nm": 49, "550 nm": 42, "633 nm": 41, "650 nm": 41}, "permittivity_at_633_nm": {"ε1": 8.8, "ε2": 13}, "dip_in_reflectance": {"wavelength_nm": 630, "reflectance_percent": 41}, "interband_ε2": {"0.5 eV": 9.0, "0.75 eV": 9.5, "1 eV": 14, "1.25 eV": 17, "1.5 eV": 16, "2 eV": 13, "3 eV": 17, "5 eV": 8.2}, "colour_CIELAB": {"L*": 71, "a*": 1, "b*": -6, "C*": 7}, "sunlight_absorbed_by_an_opaque_piece_percent": 55, "daylight_through_a_10_nm_film_percent": 30, "width_of_hyperbolic_range_eV": 0.0, "absorption_of_a_small_sphere_in_water_um2_per_um3": {"400 to 700 nm": 11, "700 to 1350 nm": 4.9}, "mean_interband_ε2_from_800_to_2500_nm": 13}, "ground_state": {"method": "r²SCAN+rVV10", "program": "dft", "energy_above_hull_meV_per_atom": 32, "magnetic_order": "none"}, "notes_on_the_results": {"notes": ["The free electrons' plasma energy is 2.54 eV (2.7 at 30° from a, 2.6 along b and 2.4 at 50° from c). The plasmon is given for light polarised in the direction in which the crystal conducts best. That polarisation's ε₁ first rises through zero at 0.58 eV, but with an ε₂ of 10 that is too damped to count as a plasmon. The lowest zero that is sharp, or has little loss, is the plasmon at 15.81 eV.", "Up to 8 eV, the mean ε₂ of the transitions between bands has local peaks of 17 at 1.4 eV and 19 at 2.8 eV. For light polarised in the direction in which the crystal conducts best, the ε₂ of the transitions between bands is already over 1 at 0.3 eV, the lowest energy that is looked at, so no onset is given. A clear window, in which it stays under 1 just above the plasmon, is looked for only where the plasmon lies under 5 eV.", "At 633 nm, depending on the polarisation, the reflectance runs from 38 to 46%, a contrast of 8 points.", "Between 0.5 and 5 eV, a small sphere of it in water absorbs with its most prominent peak at 0.56 eV, where its cross-section for each volume is 5.8 μm² per μm³ and ε is −1.8 + 6.8i for the polarisation that absorbs most. By 5 eV that cross-section has risen further, to 59. The sphere's plasmon needs ε₁ near −3.5 and a small ε₂.", "From 3.08 eV to 3.76 eV, ε₁ is negative for one polarisation and positive for another, and that is the widest of several such stretches. But to count as hyperbolic it has to be larger in size than ε₂ in both, and no such range is 0.05 eV wide. Within that stretch it comes nearest at 3.32 eV, where ε is −0.64 + 14i along b and 1.5 + 13i perpendicular to the ab plane."]}, "run_times": {"this_property": ["r²SCAN+rVV10 single point with independent-particle optics (8 atoms, 324 k-points, 130 bands, k·p interpolation between the k-points): 67 s on 16 vCPUs (AMD EPYC)."]}}